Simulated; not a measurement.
{"formula": "ErCu3Fe4O12", "space_group": "Im-3", "property": "band gap and magnetic moments under pressure", "method": {"name": "r²SCAN+U (U = 2.5 eV on Fe), from cells of slightly less and more volume with the shape and atoms relaxed, at 0 K", "program": "our DFT code", "known_error": "In our tests of r²SCAN on nine mostly stiff crystals without moments, the gap's dE/d ln V was on average 1.0 eV from the measured one and its dE/dP 7 meV per GPa, though a soft crystal's error per GPa can be many times that, and those tests say nothing of a magnet's slopes; none of those tests used our PAW files with 4f in the core."}, "notes": ["With 4f held in the core, the band edges are those of the other electrons, and the real crystal may have a 4f level between them.", "The remaining notes are on the crystal's structure and ground state.", "The measured crystal that matches it was made under high pressure, and may be only metastable at normal pressure.", "Er is calculated as trivalent, with its 4f electrons held in the core, so their moment and levels are left out. Its PAW file is pslibrary's, regenerated with an added f projector that was set by agreement with VASP.", "r²SCAN binds monovalent Cu in oxides too weakly against divalent Cu and the metal, by about 0.1 eV for each Cu atom in our test against measurement. So it makes Cu₂O unstable against CuO and Cu, though the real one is stable.", "In our tests on oxides, the gap in r²SCAN with a U missed measured ones by 0.5 eV on average, and was about as often too wide as too narrow.", "r²SCAN+U can choose the wrong magnetic order, or give one to a crystal that really has none."], "caution": "Some of these results are doubtful; see the notes after them.", "values": {"gap_slope_with_pressure_meV_per_GPa": null, "gap_slope_with_log_volume_eV": null, "least_direct_gap_slope_with_log_volume_eV": 1.74, "log_moment_slope_with_log_volume": 0.14, "hydrostatic_bulk_modulus_GPa": 213}, "structure": {"cell": {"a": 7.353}, "sites": [["Er", "2a", 0, 0, 0], ["Cu", "6b", 0, 0.5, 0.5], ["Fe", "8c", 0.25, 0.25, 0.25], ["O", "24g", 0, 0.1643, 0.3075]], "relaxed_in": "r²SCAN+U (U = 2.5 eV on Fe)", "starting_structure": "a measured one from the Crystallography Open Database"}, "ground_state": {"method": "r²SCAN+U", "program": "our DFT code", "energy_above_hull_meV_per_atom": 33, "band_gap_eV": 0.95, "magnetic_order_without_4f_moments": "antiferromagnetic"}, "notes_on_the_results": {"notes": ["With 2% less and more volume (steps of 0.02 in ln V), and the shape and atoms relaxed, in the same magnetic order, the pressure changes by +4.44 and −4.07 GPa, which is a bulk modulus of 213 GPa.", "The r²SCAN+U gap changes by −37 meV when squeezed and by +28 meV when stretched. Those make no single slope, as the bottom of the conduction bands moves to another k-point when stretched. The squeezed side alone gives a dE/d ln V of 1.85 eV and the stretched side 1.41, and neither counts as a result.", "The least direct gap changes by −37 meV when squeezed and by +33 meV when stretched, so its dE/d ln V is 1.74 eV and its dE/dP is −8.2 meV per GPa.", "The integral of the spin density's size, which is 0.88 μB per atom, changes by −0.29% when squeezed and by +0.27% when stretched, so d ln m/d ln V is 0.14."]}, "run_times": {"this_property": ["Our DFT code, r²SCAN+U relaxation in a fixed cell, 3 runs (40 atoms, 5×5×5 k-mesh, spin-polarised): from 25 s (1 step) to 39 s (3 steps) on 16 vCPUs (AMD EPYC), summing to 1.7 min.", "Our DFT code, r²SCAN+U single point with band energies, 3 runs (40 atoms, 5×5×5 k-mesh, bands at 20 k-points, spin-polarised): 25 to 30 s each on 16 vCPUs (AMD EPYC), summing to 81 s.", "Together these used 49 vCPU-minutes."]}}